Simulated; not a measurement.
{"formula": "MnZn5", "space_group": "Cm", "property": "orbital make-up of the electronic states", "method": {"name": "r²SCAN, with Löwdin's projections of the states", "program": "our DFT code", "known_error": "In our tests on 61 crystals, our DFT code and VASP agreed within 0.05 eV on a centre and 1 point on a share nine times in ten, but another choice of orbitals often changes a share by 10 to 60% of itself, and typically moves a centre by 0.1 eV, or by 0.3 for an early metal's d and 0.7 for a metal's p."}, "notes": ["Our DFT code projects the states on free atoms' orbitals, made orthogonal by Löwdin's method, and our own script averages over energy, so counts and shares are approximate.", "A shell's centre is the mean energy of the middle 80% of its filled states, over all its element's atoms, and its marks are the means around their 10% and 90% points. Its count includes its share of the bonds, so a formally empty shell has one too.", "In our tests against measurement (in arXiv:1505.05245 and arXiv:2007.11150), r²SCAN put the d states of Zn and Cd 1.6 to 3.2 eV too high.", "Energies are from the Fermi level, and states are counted down to −12 eV, or −17 for Zn 3d. A shell may have gaps between its marks, so its centre is a mean and needn't be a level. Weight in a distant band can pull a mark far out, and the centre too.", "Densities of states are of both spins, and are converged to about 5%, except beside narrow peaks and in dips. Those at the Fermi level are averaged over about 0.1 eV, so beside a steep edge they take in its tail.", "The remaining notes are on the crystal's structure and ground state.", "A non-collinear magnetic order, of which none was calculated, may be lower.", "r²SCAN can give a metal moments that are too large, or that the real one lacks, and can choose the wrong order."], "caution": "Some of these results are doubtful; see the notes after them.", "values": {"filled_shells": {"Mn 3d": {"electrons_per_atom": 5.8, "centre_eV": -2.87, "lower_mark_eV": -4.5, "upper_mark_eV": -0.9}, "Zn 3d": {"electrons_per_atom": 10.0, "centre_eV": -7.91, "lower_mark_eV": -8.6, "upper_mark_eV": -7.3}}, "states_at_the_fermi_level_per_eV_per_atom": 0.36, "mean_states_per_eV_per_atom_in_ranges_from_the_fermi_level": {"−1.5 to 0 eV": 0.33, "−0.3 to 0 eV": 0.36, "0 to 0.3 eV": 0.37, "0 to 1.5 eV": 0.37}, "shares_at_the_fermi_level_percent": {"Mn 3d": 41, "Zn 3d": 2, "the rest": 57}, "states_at_the_fermi_level_per_eV_per_atom_of_its_element": {"Mn 3d": 0.88, "Zn 3d": 0.008}}, "structure": {"cell": {"a": 9.989, "b": 2.738, "c": 6.416, "beta": 105.42}, "sites": [["Mn", "2a", 0, 0, 0], ["Zn", "2a", 0.0514, 0, 0.6093], ["Zn", "2a", 0.3313, 0, 0.6632], ["Zn", "2a", 0.3868, 0, 0.2682], ["Zn", "2a", 0.6653, 0, 0.3321], ["Zn", "2a", 0.7196, 0, 0.9401]], "relaxed_in": "r²SCAN", "starting_structure": "a calculated one from the Alexandria database"}, "ground_state": {"method": "r²SCAN", "program": "our DFT code", "energy_above_hull_meV_per_atom": 33, "magnetic_order": "antiferromagnetic"}, "notes_on_the_results": {"notes": ["Within 1.5 eV of the Fermi level the density of states, per eV and atom and averaged over about 0.1 eV, is highest (0.42) at +1.35 eV. Within 1.5 eV of the Fermi level it is lowest (0.28) at −0.45 eV.", "The rest of the states lies in shells that aren't named, such as most elements' outer s, or in no orbital, as between the atoms. At the Fermi level it is so large that the named shells are a poor description. Most metals' empty p shells aren't projected on, so their neighbours' counts and shares take in part of that weight.", "The remaining notes are on the crystal's structure and ground state.", "Another structure of this formula, one from Alexandria in space group Cmmm, lies 21 meV per atom below the crystal."]}, "run_times": {"this_property": ["Our DFT code, r²SCAN single point with density of states (12 atoms, 312 k-points, 1,848-point k-mesh for the density of states, spin-polarised): 2.9 min on 16 vCPUs (AMD EPYC)."]}}